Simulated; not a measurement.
{"formula": "Sn2(SO4)3", "space_group": "P-1", "property": "relaxed structure and formation energy", "method": {"name": "r²SCAN", "program": "dft", "known_error": "On layered and molecular crystals in our tests, it missed measured formation enthalpies by 0.09 eV per atom on average, and without dispersion forces made volumes 4% too large. Its competing phases and elements may have used any of our builds. Put on one zero, their energies agreed within 0.13 meV per atom in nine of ten, but about one magnetic run in fifty ended in another state."}, "notes": ["The values with spin–orbit coupling rest on a further run, with no atom moved. All the others leave it out.", "The hull is built from a list of measured and predicted phases of these elements, in the same method. Most of those were relaxed by a learned potential and then loosely by DFT, which in a few left the potential's cell as it was.", "A label such as Sn1 counts that element's sites, in the structure's order.", "The formation energy is relative to grey Sn, orthorhombic S₈ and O₂ molecules.", "The gap in r²SCAN is typically 20 to 30% too narrow, by our tests."], "values": {"formation_energy_eV_per_atom": -1.47, "energy_above_hull_meV_per_atom": 1, "cohesive_energy_eV_per_atom": 4.38, "band_gap_eV": 3.78, "gap_is_direct": false, "least_direct_gap_eV": 3.98, "density_g_per_cm3": 3.76, "volume_Å3_per_atom": 13.67, "magnetic_order": "none", "formation_energy_with_spin_orbit_eV_per_atom": -1.466, "band_gap_with_spin_orbit_eV": 3.78, "least_direct_gap_with_spin_orbit_eV": 3.98, "dimensions_of_bonding": 2, "is_polar": false, "nearest_neighbours_Å": {"S–O": 1.43, "Sn–O": 2.03}, "neighbours": {"Sn1 and Sn2": "6 O at 2.03 to 2.06 Å [SnO₆ octahedron, angles 87 to 93°]", "Sn3": "6 O at 2.22 to 2.87 Å [1 more O at 3.02 Å]", "S1, S2 and S3": "4 O at 1.43 to 1.53 Å", "O1, O2, O3, O6, O7, O8 and O9": "1 S at 1.46 to 1.53 Å and 1 Sn at 2.03 to 2.22 Å (S–O–Sn 134 to 146°)", "O4, O5, O11 and O12": "1 S at 1.43 to 1.45 Å and 1 Sn at 2.38 to 2.64 Å (S–O–Sn 130 to 167°)", "O10": "1 S at 1.44 Å and 1 Sn at 2.87 Å (S–O–Sn 127°)"}, "lowest_mixture_of_other_formulas": [{"formula": "Sn(SO4)2", "space_group": "Pbca", "share_of_atoms": 0.863, "formation_energy_eV_per_atom": -1.45, "structure_is_from": "the Materials Project"}, {"formula": "SnO2", "space_group": "P4_2/mnm", "share_of_atoms": 0.118, "formation_energy_eV_per_atom": -1.869, "structure_is_from": "the Materials Project"}, {"formula": "S", "share_of_atoms": 0.02}], "energy_above_that_mixture_meV_per_atom": 1}, "structure": {"cell": {"a": 4.866, "b": 8.196, "c": 12.192, "alpha": 89.03, "beta": 86.52, "gamma": 73.25}, "sites": [["Sn", "1a", 0, 0, 0], ["Sn", "1b", 0, 0, 0.5], ["Sn", "2i", 0.2101, 0.4787, 0.2439], ["S", "2i", 0.1388, 0.8433, 0.7501], ["S", "2i", 0.3689, 0.2855, 0.5146], ["S", "2i", 0.3654, 0.2787, 0.9579], ["O", "2i", 0.0436, 0.7011, 0.7125], ["O", "2i", 0.0585, 0.0676, 0.1566], ["O", "2i", 0.109, 0.9748, 0.6613], ["O", "2i", 0.1951, 0.3579, 0.6108], ["O", "2i", 0.2065, 0.3582, 0.0564], ["O", "2i", 0.2795, 0.1391, 0.4688], ["O", "2i", 0.2917, 0.1146, 0.9339], ["O", "2i", 0.3139, 0.7768, 0.0243], ["O", "2i", 0.3248, 0.7912, 0.4511], ["O", "2i", 0.3217, 0.3847, 0.8609], ["O", "2i", 0.3746, 0.4025, 0.4241], ["O", "2i", 0.4346, 0.7893, 0.7814]], "relaxed_in": "r²SCAN", "before_relaxation": {"source": "a calculated one from the Open Quantum Materials Database", "space_group": "P-1", "cell": {"a": 4.802, "b": 8.008, "c": 11.993, "alpha": 89.11, "beta": 86.13, "gamma": 73.75}, "sites": [["Sn", "1a", 0, 0, 0], ["Sn", "1b", 0, 0, 0.5], ["Sn", "2i", 0.1925, 0.4958, 0.245], ["S", "2i", 0.1466, 0.8422, 0.7488], ["S", "2i", 0.3659, 0.2893, 0.5173], ["S", "2i", 0.3698, 0.2847, 0.9519], ["O", "2i", 0.0642, 0.6953, 0.7032], ["O", "2i", 0.067, 0.0786, 0.1553], ["O", "2i", 0.1059, 0.9877, 0.6644], ["O", "2i", 0.1996, 0.3393, 0.6223], ["O", "2i", 0.2069, 0.3657, 0.052], ["O", "2i", 0.2944, 0.1376, 0.4629], ["O", "2i", 0.3031, 0.1135, 0.9266], ["O", "2i", 0.3039, 0.7658, 0.0318], ["O", "2i", 0.3164, 0.7777, 0.4551], ["O", "2i", 0.3245, 0.3928, 0.8521], ["O", "2i", 0.3386, 0.4247, 0.4334], ["O", "2i", 0.4438, 0.7939, 0.7818]]}}, "notes_on_the_results": {"notes": ["DFT reaches this structure both by itself and after a learned potential has taken the relaxation's first steps. No distortion of lower symmetry was looked for, except any that an order of spins or orbitals brings, so the crystal may be unstable against one.", "Through its 6 O, each Sn shares corners with 6 S. Through its 4 O, each S shares corners with 4 Sn.", "The strongest bonds, judged by their lengths, form layers, and the shortest contact between those is Sn–O at 2.64 Å.", "Another structure of this formula, one from the Materials Project in space group R-3, lies 16 meV per atom above the crystal.", "No moments survive from a start with parallel spins.", "The band gap is indirect, from the zone-boundary point k = (0.5, 0, 0.5) to a point near k = (0.1, −0.16, 0.1). The least direct gap lies at a point near k = (0.26, 0.07, 0.19). Here k is in the reciprocal axes of the conventional cell."]}, "run_times": {"relaxation_and_ground_state": ["The learned potential PET-MAD, first guess at the structure, which DFT may not use (34 atoms): 22 s on 4 vCPUs (AMD EPYC).", "r²SCAN single point, 2 runs (34 atoms, 24 k-points, spin-polarised): 14 to 20 s each on 16 vCPUs (AMD EPYC).", "r²SCAN single point (34 atoms, 16 k-points): 17 s on 4 vCPUs (AMD EPYC).", "r²SCAN relaxation, 3 runs (34 atoms): from 22 s (24 k-points, 9 steps) to 29 s (96 k-points, 2 steps) on 16 vCPUs (AMD EPYC), summing to 74 s.", "r²SCAN single point with band energies, 4 runs (34 atoms, 24 k-points): from 13 s (bands at 17 k-points) to 27 s (bands at 132 k-points) on 16 vCPUs (AMD EPYC), summing to 83 s.", "r²SCAN+SOC single point with band energies (34 atoms, 16 k-points, bands at 14 k-points): 23 s on 16 vCPUs (AMD EPYC).", "Together these used 60 vCPU-minutes."]}}